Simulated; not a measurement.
{"formula": "Hf4IrGa3", "space_group": "Pmm2", "property": "plasma frequency and Fermi velocity", "method": {"name": "r²SCAN", "program": "The DFT code and BoltzTraP2 26.3.1", "known_error": "In our tests on 28 metals, its plasma frequencies missed the measured ones by 13% in the median and were mostly too high, most of all in the magnets Fe and FeSn, at 1.7 and 2.6 times the measured."}, "notes": ["BoltzTraP2 interpolated the bands from 637 irreducible k-points. The sums over the Fermi surface are at 300 K, without spin–orbit coupling. The plasma frequency is Drude's, unscreened. All electrons are taken to have one mean free path λ, which isn't calculated. Correlations that make electrons heavier are left out."], "values": {"plasma_frequency_eV": 3.5, "rms_fermi_velocity_1e5_m_per_s": 4.31, "resistivity_times_mean_free_path_1e-16_ohm_m2": 18.1, "lowest_plasma_frequency_eV": 2.21, "highest_plasma_frequency_eV": 4.05, "resistivity_times_mean_free_path_along_best_axis_1e-16_ohm_m2": 14.0, "resistivity_times_mean_free_path_along_worst_axis_1e-16_ohm_m2": 39.0}, "structure": {"cell": {"a": 3.78, "b": 3.856, "c": 10.149}, "sites": [["Hf", "1a", 0, 0, 0], ["Hf", "1b", 0, 0.5, 0.2941], ["Hf", "1c", 0.5, 0, 0.5042], ["Hf", "1d", 0.5, 0.5, 0.7865], ["Ir", "1a", 0, 0, 0.7382], ["Ga", "1b", 0, 0.5, 0.5637], ["Ga", "1c", 0.5, 0, 0.2283], ["Ga", "1d", 0.5, 0.5, 0.0696]], "relaxed_in": "r²SCAN", "starting_structure": "a calculated one from the Alexandria database"}, "ground_state": {"method": "r²SCAN", "program": "dft", "energy_above_hull_meV_per_atom": 32, "magnetic_order": "none"}, "notes_on_the_results": {"notes": ["The plasma frequency is 4.05 eV along b, 3.92 along a and 2.21 along c, with a root mean square of 3.50. On their own k-mesh, these sums have 0.47 states per eV and atom at the Fermi level.", "The resistivity times λ is 14.0 × 10⁻¹⁶ Ω m² along b, 14.6 along a and 39.0 along c, with a harmonic mean of 18.1."]}, "run_times": {"this_property": ["r²SCAN single point with band energies (8 atoms, 288 k-points, bands at 100 k-points): 38 s on 4 vCPUs (AMD EPYC).", "r²SCAN single point with band energies, 4 runs (8 atoms, 288 k-points): from 16 s (bands at 252 k-points) to 31 s (bands at 637 k-points) on 16 vCPUs (AMD EPYC), summing to 97 s.", "BoltzTraP2, band interpolation and Boltzmann transport, 3 runs (8 atoms): from 3 s (5 bands, 100 irreducible k-points) to 5 s (6 bands, 637 irreducible k-points) on 4 vCPUs (AMD EPYC), summing to 12 s.", "Together these used 29 vCPU-minutes."]}}